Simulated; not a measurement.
{"formula": "PbSO4", "space_group": "Pnma", "property": "the electronic and static permittivities, Born charges and optical vibrations at Γ", "method": {"name": "the dielectric response, starting from the crystal as relaxed in PBE0", "program": "our DFT code", "run_in": "PBE0", "by_quantity": ["birefringence: PBE0, of the electrons alone, at long wavelengths; in size", "refractive index: PBE0, of the electrons alone, at long wavelengths"], "in_general": "Perturbation theory gives the electronic permittivity and, except in most magnets, the Born charges. Where it can't take the ground state's functional, another stands in. Harmonic vibrations give the ions' part. Against measurements, r²SCAN's electronic permittivity was typically 5% off (HSE06's 2%), at worst 31% high or 66% low, and the top frequency 3%. Across 120 crystals, r²SCAN's static permittivity was typically 4% off below 20, and 21% above. Our DFT code gives the electrons' response and force constants. A repeat uses VASP. Our own scripts take slopes where runs give only forces or Berry phases, impose symmetry and sum rules, find the modes, and apply Gonze and Lee's formulas.", "caveats": ["Our DFT code calculated the response to a field and the vibrations at Γ by perturbation theory in PBE0, for the relaxed crystal. The force constants come from a coarser k-mesh than usual, and are corrected by the change that r²SCAN shows between the two. The field's k-mesh was a little too coarse. So the response is corrected by two thirds of the change that r²SCAN shows from that mesh to a converged one, since HSE06's electronic permittivity changed by about that share in our tests."]}, "caution": "Some of these results are doubtful; see the notes after them.", "structure": {"cell": {"a": 8.53, "b": 5.482, "c": 7.062}, "sites": [["Pb", "4c", 0.2025, 0.25, 0.1757], ["S", "4c", 0.0656, 0.25, 0.6786], ["O", "4c", 0.1926, 0.25, 0.5366], ["O", "4c", 0.4101, 0.25, 0.9071], ["O", "8d", 0.0835, 0.0295, 0.7993]], "relaxed_in": "PBE0", "starting_structure": "a measured one from the Crystallography Open Database"}, "values": {"electronic_permittivity": 3.27, "static_permittivity": null, "refractive_index": 1.809, "birefringence": 0.022, "lowest_optical_vibration_at_Γ_in_cm⁻¹": -25, "highest_vibration_at_Γ_without_the_longitudinal_shift_in_cm⁻¹": 1241, "highest_vibration_at_Γ_with_the_longitudinal_shift_in_cm⁻¹": 1251}, "notes_on_the_results": {"notes": ["Our DFT code calculated the response to a field and the vibrations at Γ by perturbation theory in PBE0, for the relaxed crystal. The force constants come from a coarser k-mesh than usual, and are corrected by the change that r²SCAN shows between the two. The field's k-mesh was a little too coarse. So the response is corrected by two thirds of the change that r²SCAN shows from that mesh to a converged one, since HSE06's electronic permittivity changed by about that share in our tests. Uncorrected, its mean is 3.26.", "Electronic permittivity ε∞, with the ions held: 3.30 along a, 3.29 along b and 3.22 along c, with a mean of 3.27. Well below the gap and above the vibrations, the mean gives a refractive index of 1.809, and the birefringence is 0.022.", "Born charges in e, as means over directions: Pb +3.37 (principal values +3.10, +3.15 and +3.87), S +3.89 (principal values +3.50, +3.78 and +4.38), O1 −1.76 (principal values −2.79, −1.37 and −1.13), O2 −1.69 (principal values −2.89, −1.16 and −1.00), O3 −1.90 (principal values −2.77, −1.61 and −1.33).", "The static permittivity is too unsure to count as a result. A vibration at Γ is imaginary, at 25i cm⁻¹, so in PBE0 the crystal would distort, unless zero-point motion or heat holds it. The ions' response holds only at a minimum. Moving the atoms along the vibration at 25i cm⁻¹ would lower the space group to P2_1/c. As calculated, the static permittivity would be 26.5 along a, 87.1 along b and 24.4 along c, with a mean of 46.0.", "Optical vibrations at Γ, without the longitudinal shift, run from 25i to 1241 cm⁻¹, and number 69. The lowest one's kinetic energy is 74% Pb and 25% O, and the highest one's 55% O and 45% S. With the field that a long polar wave brings, the highest frequency in any direction is 1251 cm⁻¹.", "By site, the lowest vibration's kinetic energy is 74% Pb and 12% O2."], "on_the_method": {"caveats": ["The static permittivity is too unsure to count as a result. A vibration at Γ is imaginary, at 25i cm⁻¹, so in PBE0 the crystal would distort, unless zero-point motion or heat holds it."]}}, "run_times": {"this_calculation": ["Our DFT code, PBE0 DFPT Γ-point phonons with their ground state (24 atoms, 12 k-points): 20 min on 16 vCPUs (AMD EPYC).", "Our DFT code, r²SCAN DFPT Γ-point phonons with their ground state, 2 runs (24 atoms): 72 s (12 k-points) and 5.8 min (36 k-points) on 16 vCPUs.", "Our DFT code, PBE0 single point (24 atoms, 12 k-points): 26 s on 16 vCPUs (AMD EPYC).", "Our DFT code, PBE0 DFPT permittivity and Born charges with their ground state (24 atoms, 12 k-points): 3.5 min on 16 vCPUs (AMD EPYC).", "Our DFT code, r²SCAN DFPT permittivity and Born charges with their ground state, 2 runs (24 atoms): 46 s (12 k-points) and 2.5 min (36 k-points, 144-point k-mesh for the field's response in a reduced basis) on 16 vCPUs (Intel Xeon).", "Together these used 9.1 vCPU-hours."]}}